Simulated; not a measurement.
{"formula": "Al10Si2O19", "space_group": "Pm", "property": "band gap", "method": {"name": "HSE06, without phonons or spin–orbit coupling, but for the values that name the coupling", "program": "dft"}, "notes": ["HSE06's band edges were sought on its k-mesh, at points where the ground state's bands lie at or near their edges, and where its own levels pointed to a narrower gap. So a place that symmetry doesn't fix is usually taken from those bands, and is only rough.", "Coordinates of k are in the reciprocal axes of the conventional cell."], "caution": "The crystal's structure or ground state is in some doubt; see the notes after the results.", "values": {"band_gap_eV": 5.79, "gap_type": "indirect, but nearly direct", "valence_top_at": "near k = (0, 0.11, 0)", "conduction_bottom_at": "Γ", "least_direct_gap_eV": 5.8, "least_direct_gap_at": "Γ", "band_gap_with_spin_orbit_eV": 5.79}, "structure": {"cell": {"a": 7.446, "b": 2.896, "c": 16.071, "beta": 90.77}, "sites": [["Al", "1a", 0, 0, 0], ["Al", "1a", 0.0021, 0, 0.4744], ["Al", "1a", 0.0975, 0, 0.2963], ["Al", "1a", 0.1961, 0, 0.7312], ["Al", "1a", 0.5888, 0, 0.0204], ["Al", "1a", 0.6997, 0, 0.3159], ["Al", "1b", 0.3169, 0.5, 0.8974], ["Al", "1b", 0.3697, 0.5, 0.4115], ["Al", "1b", 0.8456, 0.5, 0.1585], ["Al", "1b", 0.8623, 0.5, 0.6374], ["Si", "1a", 0.4932, 0, 0.5828], ["Si", "1a", 0.693, 0, 0.8464], ["O", "1a", 0.1811, 0, 0.9324], ["O", "1a", 0.2323, 0, 0.4566], ["O", "1a", 0.347, 0, 0.6514], ["O", "1a", 0.4783, 0, 0.858], ["O", "1a", 0.5186, 0, 0.3842], ["O", "1a", 0.6947, 0, 0.6243], ["O", "1a", 0.7127, 0, 0.1102], ["O", "1a", 0.78, 0, 0.9413], ["O", "1a", 0.9135, 0, 0.3719], ["O", "1a", 0.986, 0, 0.6801], ["O", "1a", 0.9796, 0, 0.2033], ["O", "1b", 0.213, 0.5, 0.7909], ["O", "1b", 0.2241, 0.5, 0.3146], ["O", "1b", 0.469, 0.5, 0.9965], ["O", "1b", 0.4888, 0.5, 0.5296], ["O", "1b", 0.6991, 0.5, 0.2562], ["O", "1b", 0.7496, 0.5, 0.8023], ["O", "1b", 0.9376, 0.5, 0.5295], ["O", "1b", 0.9916, 0.5, 0.0575]], "relaxed_in": "r²SCAN", "starting_structure": "a calculated one from the Materials Project"}, "ground_state": {"method": "r²SCAN", "program": "dft", "energy_above_hull_meV_per_atom": 75, "band_gap_eV": 4.68, "magnetic_order": "none"}, "notes_on_the_results": {"notes": ["At their nearest, the two edges' k-points lie 0.24 Å⁻¹ apart.", "Spin–orbit coupling doesn't change the gap in r²SCAN on this structure, and so is taken not to change HSE06's.", "The remaining notes are on the crystal's structure and ground state.", "Learned potentials relaxed some other structures of this formula and put them higher, and DFT didn't calculate them, so one may still be lower."], "on_the_method": {"known_error": "In our tests on crystals other than halides to which it gave 4 to 6 eV, HSE06 missed 14 measured band gaps by 0.4 eV on average, nearly always too narrow, and 28 edges of absorption by as much, either way."}}, "run_times": {"this_property": ["HSE06 single point with band energies (31 atoms, 24 k-points, bands at 1 k-point): 34 s on 16 vCPUs (AMD EPYC).", "r²SCAN+SOC single point with band energies (31 atoms, 30 k-points, with a search for the band edges over many further k-points): 1.9 min on 16 vCPUs (AMD EPYC).", "Together these used 39 vCPU-minutes.", "Of these, the runs added for a study of the band edges with spin–orbit coupling (methods run: r²SCAN+SOC) used 30 vCPU-minutes.", "A calculation may also rest on runs that weren't added for it."]}}